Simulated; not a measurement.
{"formula": "La3Te4", "space_group": "I-43d", "property": "phonon spectrum", "method": {"name": "harmonic phonons by finite displacements in r²SCAN+rVV10", "program": "The DFT code for the forces and phonopy 4.13 for the interpolation, with our own scripts for the force constants and sums", "known_error": "In our tests on crystals that r²SCAN makes metals without moments, the entropy at 298 K was typically 2% from the measured one and at worst 13% too low (13 crystals), the highest optical frequency at Γ, without any longitudinal shift, typically 4% and at worst 14% (14), and the zone's boundary wasn't tested."}, "notes": ["The force constants are from frozen waves at 3 distinct wavevectors, on a superlattice that is at least 16 Å across.", "The electrons are smeared by 0.15 eV, which weakens any anomaly that comes from the Fermi surface.", "The sums over the modes are given whether or not the crystal survives to each temperature, and leave out anharmonicity, thermal expansion and the electrons' part.", "The k-points can move a metal's low modes far: in our tests a denser mesh raised one by half in one metal, and made a large imaginary one real in another.", "An instability that the Fermi surface causes between the calculated wavevectors could be missed, as could a weak one to a uniform strain.", "The Debye temperature is that of a Debye spectrum with the same mean frequency, and can lie far from the usual one, which rests on the sound waves.", "The dispersion's lines are in the reciprocal axes of the conventional cell, and run from Γ up to the wave that doubles the primitive cell. A point with * is interpolated, which is least sure for the lowest branches, and can make a real mode imaginary.", "The values leave out spin–orbit coupling."], "structure": {"cell": {"a": 9.657}, "sites": [["La", "12a", 0.375, 0, 0.25], ["Te", "16c", 0.0755, 0.0755, 0.0755]], "relaxed_in": "r²SCAN+rVV10", "starting_structure": "a measured one from the Crystallography Open Database"}, "values": {"has_imaginary_modes": false, "highest_frequency_cm-1": 135, "optical_frequencies_at_gamma_cm-1": [56, 56, 64, 64, 64, 66, 66, 66, 70, 70, 70, 71, 71, 71, 79, 94, 101, 101, 101, 104, 104, 104, 116, 116, 116, 119, 119, 123, 123, 123, 123, 125, 125, 125, 128, 128, 128, 128, 128], "frequencies_at_zone_boundary_cm-1": {"N": [39, 39, 50, 50, 61, 61, 63, 63, 64, 64, 70, 70, 73, 73, 75, 75, 81, 81, 92, 92, 94, 94, 98, 98, 103, 103, 112, 112, 114, 114, 119, 119, 123, 123, 128, 128, 130, 130, 132, 132, 134, 134], "H": [47, 47, 47, 47, 54, 54, 54, 54, 54, 54, 61, 61, 82, 82, 82, 82, 82, 82, 106, 106, 106, 106, 106, 106, 111, 111, 111, 111, 114, 114, 114, 114, 114, 114, 125, 125, 130, 130, 130, 130, 130, 130]}, "dispersion_cm-1": {"(ζ, 0, 0)": {"ζ = 0": [0, 0, 0, 56, 56, 64, 64, 64, 66, 66, 66, 70, 70, 70, 71, 71, 71, 79, 94, 101, 101, 101, 104, 104, 104, 116, 116, 116, 119, 119, 123, 123, 123, 123, 125, 125, 125, 128, 128, 128, 128, 128], "ζ = 1/2*": [29, 29, 51, 53, 53, 59, 61, 64, 64, 65, 65, 68, 68, 74, 75, 77, 77, 86, 94, 94, 94, 95, 102, 110, 110, 110, 111, 112, 112, 117, 119, 120, 120, 122, 123, 126, 126, 128, 130, 130, 132, 135], "ζ = 1": [47, 47, 47, 47, 54, 54, 54, 54, 54, 54, 61, 61, 82, 82, 82, 82, 82, 82, 106, 106, 106, 106, 106, 106, 111, 111, 111, 111, 114, 114, 114, 114, 114, 114, 125, 125, 130, 130, 130, 130, 130, 130]}, "(ζ, ζ, 0)": {"ζ = 0": [0, 0, 0, 56, 56, 64, 64, 64, 66, 66, 66, 70, 70, 70, 71, 71, 71, 79, 94, 101, 101, 101, 104, 104, 104, 116, 116, 116, 119, 119, 123, 123, 123, 123, 125, 125, 125, 128, 128, 128, 128, 128], "ζ = 1/4*": [21, 27, 42, 53, 56, 61, 63, 64, 66, 66, 68, 69, 70, 70, 73, 73, 75, 81, 94, 95, 96, 97, 101, 105, 108, 110, 111, 115, 116, 117, 119, 121, 122, 123, 125, 127, 129, 129, 130, 131, 131, 132], "ζ = 1/2": [39, 39, 50, 50, 61, 61, 63, 63, 64, 64, 70, 70, 73, 73, 75, 75, 81, 81, 92, 92, 94, 94, 98, 98, 103, 103, 112, 112, 114, 114, 119, 119, 123, 123, 128, 128, 130, 130, 132, 132, 134, 134]}, "(ζ, ζ, ζ)": {"ζ = 0": [0, 0, 0, 56, 56, 64, 64, 64, 66, 66, 66, 70, 70, 70, 71, 71, 71, 79, 94, 101, 101, 101, 104, 104, 104, 116, 116, 116, 119, 119, 123, 123, 123, 123, 125, 125, 125, 128, 128, 128, 128, 128], "ζ = 1/2*": [45, 45, 57, 57, 60, 60, 60, 60, 70, 70, 70, 70, 72, 72, 78, 78, 78, 78, 93, 93, 93, 93, 95, 95, 103, 103, 103, 103, 103, 103, 126, 126, 126, 126, 131, 131, 131, 131, 131, 131, 133, 133], "ζ = 1": [47, 47, 47, 47, 54, 54, 54, 54, 54, 54, 61, 61, 82, 82, 82, 82, 82, 82, 106, 106, 106, 106, 106, 106, 111, 111, 111, 111, 114, 114, 114, 114, 114, 114, 125, 125, 130, 130, 130, 130, 130, 130]}}, "density_of_states": {"bin_width_cm-1": 10, "percent_of_modes": [0, 0, 1, 2, 4, 7, 15, 11, 3, 11, 10, 10, 16, 10]}, "mean_frequency_cm-1": 93, "mean_frequency_by_element_cm-1": {"La": 86, "Te": 98}, "debye_temperature_of_the_mean_frequency_K": 178, "widest_gap_cm-1": 0, "zero_point_energy_meV_per_atom": 17.3, "vibrational_free_energy_meV_per_atom": {"50 K": 16, "100 K": 8, "200 K": -23, "298 K": -66, "600 K": -242, "1000 K": -536}, "vibrational_entropy_J_per_K_mol_atoms": {"50 K": 8.5, "100 K": 21.1, "200 K": 37.0, "298 K": 46.7, "600 K": 64.0, "1000 K": 76.7}, "isochoric_heat_capacity_J_per_K_mol_atoms": {"50 K": 14.3, "100 K": 21.3, "200 K": 24.0, "298 K": 24.5, "600 K": 24.8, "1000 K": 24.9}, "isochoric_specific_heat_at_298_K_J_per_g_K": 0.185, "mean_on_site_force_constant_N_per_m": {"La": 68, "Te": 78}, "rms_displacement_along_one_axis_at_298_K_Å": {"La": 0.106, "Te": 0.098}, "rms_displacement_along_one_axis_at_0_K_Å": {"La": 0.04, "Te": 0.039}}, "measured": ["Measured: Debye temperature 205 K (calorimetric, low-temperature heat capacity)."], "ground_state": {"method": "r²SCAN+rVV10", "program": "dft", "energy_above_hull_meV_per_atom": 1, "magnetic_order": "none"}, "notes_on_the_results": {"notes": ["The zone's boundary is listed only where a wave doubles the cell. The softest mode there has 53% of its kinetic energy on Te and 47% on La, and moves the atoms mostly across the wavevector. La moves furthest.", "The spectrum has no gap wider than 6 cm⁻¹."]}, "run_times": {"this_property": ["r²SCAN+rVV10 single point (14 atoms, 6×6×6 k-mesh): 31 s on 4 vCPUs (AMD EPYC).", "r²SCAN+rVV10 single point, 17 runs: from 48 s (14 atoms, 6×6×6 k-mesh) to 2.5 min (28 atoms, 108 k-points) on 16 vCPUs (AMD EPYC), summing to 30 min.", "phonopy, phonon spectrum and thermal properties from given force constants (14 atoms): 2 s on 4 vCPUs (AMD EPYC).", "phonopy, phonon density of states from given force constants (14 atoms): 1 s on 4 vCPUs (AMD EPYC).", "phonopy, phonon dispersion from given force constants (14 atoms): 2 s on 4 vCPUs (AMD EPYC).", "Together these used 7.9 vCPU-hours."]}}